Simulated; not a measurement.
{"formula": "Mg3VCl8", "space_group": "R-3m", "property": "Bader charges", "method": {"name": "r²SCAN+U+rVV10 (U = 1 eV on V), with Bader's analysis of the density", "program": "our DFT code", "known_error": "In our tests on over 100 crystals, our DFT code's and VASP's mean charges of an element differed by 0.01 e in the median, and by about 0.3 e at most, in perchlorates, where our DFT code's match a calculation with all the electrons."}, "notes": ["A Bader charge is not an oxidation state: in a salt it's usually smaller, and in an alloy it also counts how the atoms share the space.", "Our own script averages the atoms' charges, and gives any maximum of the density on a bond between two like atoms of a non-metal or metalloid to those atoms.", "The remaining notes are on the crystal's structure and ground state.", "In our tests on five chlorides and bromides, the gap in r²SCAN with a U was up to 1.5 eV too narrow.", "r²SCAN+U+rVV10 can choose the wrong magnetic order, or give one to a crystal that really has none."], "values": {"mean_charges_e": {"Mg": 1.74, "V": 1.44, "Cl": -0.83}, "mean_basin_volumes_Å3": {"Mg": 5.4, "V": 11.3, "Cl": 29.5}}, "structure": {"cell": {"a": 7.239, "c": 17.478}, "sites": [["Mg", "9d", 0.5, 0, 0.5], ["V", "3b", 0, 0, 0.5], ["Cl", "6c", 0, 0, 0.245], ["Cl", "18h", 0.1666, 0.8334, 0.5783]], "relaxed_in": "r²SCAN+U+rVV10 (U = 1 eV on V)", "starting_structure": "a calculated one from the Alexandria database"}, "ground_state": {"method": "r²SCAN+U+rVV10", "program": "our DFT code", "energy_above_hull_meV_per_atom": 0, "magnetic_order": "antiferromagnetic"}, "notes_on_the_results": {"notes": ["The remaining notes are on the crystal's structure and ground state.", "The crystal's relaxation began in space group C2/m with 12 atoms in the primitive cell, and ended within 0.03 Å of the higher symmetry of space group R-3m.", "The spins lie 7.2 Å or more apart and hardly couple, so they would be paramagnetic at all but the lowest temperatures."]}, "run_times": {"this_property": ["Our DFT code, r²SCAN+U+rVV10 single point with Bader charges (24 atoms, 72 k-points, spin-polarised): 48 s on 16 vCPUs (Intel Xeon)."]}}